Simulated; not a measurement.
{"formula": "CaAl2Si2O8", "space_group": "P-1", "property": "point defect", "of": {"defect": "O vacancy", "site": ["O", "2i", 0.0066, 0.0651, 0.331]}, "method": {"name": "HSE06 supercell at one k-point, with the atoms held where r²SCAN left them after a search in PBEsol, and corrected for its size", "program": "VASP 6.6.1, with our DFT code for the band gap and the permittivities, and pydefect 0.10.1 for the correction", "known_error": "Seven anion vacancies' levels were 0.5 eV from measured ones on average."}, "notes": ["Only the nearest neighbours are listed, so longer bonds may be left out.", "The remaining notes are on the crystal's structure and ground state.", "The gap in r²SCAN is typically 20 to 30% too narrow, by our tests."], "caution": "Some of these results are doubtful; see the notes after them.", "values": {"host_band_gap_eV": 6.72, "stable_charges": [2, 0], "further_charges_may_be_stable": true, "transition_levels": [{"charges": "+2/0", "above_valence_band_eV": 2.89, "below_conduction_band_eV": 3.84}]}, "structure": {"cell": {"a": 8.149, "b": 8.765, "c": 9.474, "alpha": 89.68, "beta": 82.3, "gamma": 84.89}, "sites": [["Ca", "2i", 0.1892, 0.0816, 0.0767], ["Ca", "2i", 0.2677, 0.4224, 0.5], ["Al", "2i", 0.0238, 0.7778, 0.555], ["Al", "2i", 0.1114, 0.7278, 0.0475], ["Al", "2i", 0.3802, 0.4324, 0.8101], ["Al", "2i", 0.4997, 0.0598, 0.3112], ["Si", "2i", 0.0016, 0.4458, 0.2061], ["Si", "2i", 0.1064, 0.07, 0.706], ["Si", "2i", 0.4044, 0.7607, 0.4459], ["Si", "2i", 0.4762, 0.7462, 0.9544], ["O", "2i", 0.0066, 0.0651, 0.331], ["O", "2i", 0.0088, 0.7002, 0.8982], ["O", "2i", 0.026, 0.12, 0.8703], ["O", "2i", 0.0664, 0.3778, 0.3531], ["O", "2i", 0.089, 0.2071, 0.5901], ["O", "2i", 0.1337, 0.5592, 0.1377], ["O", "2i", 0.1828, 0.4658, 0.7539], ["O", "2i", 0.2282, 0.6983, 0.5108], ["O", "2i", 0.2924, 0.8255, 0.0217], ["O", "2i", 0.295, 0.0102, 0.7122], ["O", "2i", 0.3725, 0.9148, 0.3596], ["O", "2i", 0.3955, 0.2802, 0.9289], ["O", "2i", 0.4329, 0.1314, 0.1536], ["O", "2i", 0.4455, 0.5958, 0.8723], ["O", "2i", 0.4748, 0.2154, 0.4325], ["O", "2i", 0.4974, 0.3887, 0.6414]], "relaxed_in": "r²SCAN", "starting_structure": "a calculated one from the Materials Project"}, "ground_state": {"method": "r²SCAN", "program": "our DFT code", "energy_above_hull_meV_per_atom": 4, "magnetic_order": "none"}, "notes_on_the_results": {"notes": ["Charges from +2 to 0 were calculated, in a supercell of 104 atoms whose images lie 11.4 Å apart. There, at one mean-value k-point, away from Γ, VASP relaxed ten defect structures with PBEsol, and then, with r²SCAN, the best at each charge that the defect held. A relaxation stops, often at its first step in the second functional, once it is predicted to gain under 4 meV more in the first or 8 meV in the second, and that gain is counted. One that runs out of steps may have up to 50 meV left. The size correction (after Kumagai and Oba) uses a static permittivity of 5.5 to 10.2 by axis. Of three sites it is on the one that is lowest at a charge of +2, by 0.09 and 0.81 eV in PBEsol. Its other charges were started only there, and on another site its levels may differ. Of the 16 sites that O has, only three were calculated.", "VASP then ran HSE06 on three of the defect's structures and on the perfect cell, with the atoms held. Those are the states that were stable in r²SCAN or might become so, and the hybrid hasn't tested any other charge. The valence-band top is the perfect cell's highest level, moved by r²SCAN's step from its k-point to the true top, and the gap of 6.7 eV is HSE06's by our DFT code.", "As the Fermi level rises through the gap, the defect's charge goes from +2 to 0. (+2/0) lies 2.89 eV above the valence-band top and 3.84 eV below the conduction-band bottom. It takes more than one electron at once (negative U), and there the charge +1 lies 0.64 eV higher. No negative state was found to be stable in the gap.", "Counting from the valence-band top, the study from r²SCAN's energies, in the same gap, has (+2/0) at 2.86 eV.", "At a charge of +2, one Ca atom nearby moves 1.4 Å, and then has 6 O at 2.27 to 2.72 Å, while one other Ca atom moves 0.8 Å away from the site. At a charge of 0, its nearest Si (at first 1.63 Å away) moves about 0.25 Å inwards, and its nearest Al (at first 1.73 Å away) moves about 0.2 Å inwards.", "At a charge of 0 at least one starting structure didn't settle, or rearranged the whole cell, and is left out. No run was made at a negative charge, since the search stops where PBEsol shows no level of the defect's own for more electrons, so such a state isn't ruled out.", "HSE06 often makes so wide a gap too narrow, by a few tenths of an eV or, in the widest, by over 2 eV, so levels may lie further from one edge or both than is given, and one just inside the true gap may be missed.", "Another form of this crystal is 4 meV per atom lower, so this one may be unstable to a distortion that this supercell can't hold."]}, "run_times": {"this_property": ["Our DFT code, r²SCAN single point (52 atoms, 16 k-points): 9 s on 16 vCPUs (AMD EPYC).", "Our DFT code, HSE06 single point (52 atoms, 12 k-points): 2.5 min on 32 vCPUs (AMD EPYC).", "Our DFT code, r²SCAN single point with band energies (52 atoms, 36 k-points, bands at 4 k-points): 17 s on 16 vCPUs (AMD EPYC).", "Our DFT code, r²SCAN DFPT Γ-point phonons, permittivity and Born charges with their ground state (52 atoms, 16 k-points, further k-points of its own for the field's response): 9 s on one H100 GPU.", "pydefect, finite-size charge corrections, 10 runs: 2 s each on 4 vCPUs, summing to 20 s.", "Its runs, timed or not, include those on the perfect crystal, and the semilocal search for the defect's structures."]}}